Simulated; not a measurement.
{"formula": "Ba4Sc3O10", "space_group": "I4/mmm", "property": "surface energy and work function", "of": {"face": "(1 0 3)", "terminations": ["O, with ScO at 0.32 Å and O at 0.50 Å beneath it as cut", "ScO, with O at 0.18 Å beneath it as cut"]}, "method": {"name": "r²SCAN on a slab", "program": "dft", "known_error": "In our r²SCAN tests on four faces of Fe and Ni, work functions were 0.25 to 1.0 eV too low, and Fe's mean surface energy matched measurement; other magnets' are untested."}, "notes": ["The slab was started in the crystal's magnetic order, and no other was tried at the face.", "The surface stress is rough: in our test on one face of a metal, it went from 0.8 to 1.9 N/m with the mesh and the thickness.", "The moments are sizes, for each element's outermost atoms, however deep those lie. Each is within a sphere whose radius is about 0.4 of its atom's shortest bond, so a change in that bond at the face changes the value by that alone.", "The cut breaks 23.5 Ba–O (2.80 to 2.97 Å) and 7.4 Sc–O (2.09 to 2.12 Å) bonds per nm², for the two new faces together.", "The slab's two sides differ, so its energy and stress are their means, and any pair of numbers is in the order of the terminations.", "The slab is bare and stoichiometric. A learned potential (PET-OMat) chose its cut and starting positions, from which r²SCAN relaxed it, with its middle held. A reconstruction may have been missed, and no other thickness was tried.", "The remaining notes are on the crystal's structure and ground state.", "r²SCAN can give a metal moments that are too large, or that the real one lacks, and can choose the wrong order."], "caution": "The crystal's structure or ground state is in some doubt; see the notes after the results.", "structure": {"cell": {"a": 4.181, "c": 29.993}, "sites": [["Ba", "4e", 0, 0, 0.2984], ["Ba", "4e", 0, 0, 0.4311], ["Sc", "2a", 0, 0, 0], ["Sc", "4e", 0, 0, 0.1392], ["O", "4c", 0, 0.5, 0], ["O", "4e", 0, 0, 0.0698], ["O", "4e", 0, 0, 0.2098], ["O", "8g", 0, 0.5, 0.1392]], "relaxed_in": "r²SCAN", "starting_structure": "a calculated one from the Alexandria database", "slab": {"atoms": 51, "thickness_A": 11.6, "surface_cell": {"a": 4.18, "b": 16.39, "gamma": 97.3}}}, "values": {"mean_surface_energy_J_per_m2": 0.93, "work_function_eV": [5.22, 4.53], "mean_tensile_surface_stress_averaged_over_directions_N_per_m": 0.7, "outer_atoms_move_out_from_slab_middle_A": [{"O": -0.24}, {"Sc": -0.15, "O": 0.16}], "moment_within_spheres_of_topmost_atoms_μB": [{"O": 0.76}, {"O": 0.1}], "their_moment_within_spheres_in_the_crystal_μB": [{"O": 0.31}, {"O": 0.28}]}, "ground_state": {"method": "r²SCAN", "program": "dft", "energy_above_hull_meV_per_atom": 91, "magnetic_order": "ferromagnetic", "kind_of_order_is_decided_in_this_method": false}, "notes_on_the_results": {"notes": ["Another cut of this face gives 0.93 J/m², as the mean of its two sides.", "The remaining notes are on the crystal's structure and ground state.", "The magnetic order is undecided, since the lowest states are too close to rank with confidence.", "The crystal's carriers and moments are those of holes in its anions' p bands. A functional without exact exchange spreads such holes too far, and so can a hybrid on the same symmetric structure. A real crystal would probably trap them, on single anions or in bonds between two, and not be a magnetic metal."]}, "run_times": {"this_property": ["The learned potential PET-OMat, first guess at the structure, which DFT may not use (17 atoms): 12 s on 4 vCPUs (AMD EPYC).", "The learned potential PET-OMat, screening and relaxations of candidate slabs, 4 runs: from 48 s (at most 96 atoms, 1 face) to 3.8 min (at most 178 atoms, 3 faces) on 16 vCPUs (AMD EPYC), summing to 8.0 min.", "r²SCAN relaxation in a fixed cell (17 atoms, 81 k-points, spin-polarised, cell with vacuum, 4 steps): 12 s on 16 vCPUs (AMD EPYC).", "r²SCAN single point, 6 runs (spin-polarised): from 23 s (17 atoms, 169 k-points, cell with vacuum) to 9.5 min (51 atoms, 52 k-points, cell with vacuum) on 16 vCPUs (AMD EPYC), summing to 26 min.", "r²SCAN single point, 2 runs (17 atoms, spin-polarised): 84 s (845 k-points) and 2.5 min (832 k-points) on 16 vCPUs.", "r²SCAN relaxation in a fixed cell, 4 runs (51 atoms, 27 k-points, spin-polarised, cell with vacuum): from 4.5 min (6 steps) to 7.3 min (8 steps) on 16 vCPUs (AMD EPYC), summing to 24 min.", "Together these used 17 vCPU-hours.", "These runs were for 5 cuts of its faces together."]}}